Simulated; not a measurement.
{"formula": "K2ScCrSe4", "space_group": "P2/m", "property": "band gap", "method": {"name": "HSE06, without phonons or spin–orbit coupling", "program": "dft", "known_error": "In our tests on 44 magnetic insulators of 3d metals, HSE06 missed the measured gap, mostly an edge of absorption, by 0.7 eV on average, and was usually too wide."}, "notes": ["Whether the gap is direct is judged in the zone of the magnetic cell, which is twice as large as the crystal's primitive cell and folds its bands.", "HSE06 can open a false gap in a magnetic chalcogenide, pnictide or intermetallic compound of V, Cr, Fe, Co or Ni that is really a metal, or make a real gap far too wide: in one of our tests three times the measured one.", "The remaining notes are on the crystal's structure and ground state.", "r²SCAN+rVV10 can choose the wrong magnetic order, or give one to a crystal that really has none."], "structure": {"cell": {"a": 6.728, "b": 3.896, "c": 7.798, "beta": 106.9}, "sites": [["K", "1a", 0, 0, 0], ["K", "1e", 0.5, 0.5, 0], ["Sc", "1f", 0, 0.5, 0.5], ["Cr", "1g", 0.5, 0, 0.5], ["Se", "2m", 0.2424, 0, 0.6943], ["Se", "2n", 0.2828, 0.5, 0.3132]], "relaxed_in": "r²SCAN+rVV10", "starting_structure": "a calculated one from the Alexandria database"}, "values": {"band_gap_eV": 1.77, "gap_type": "indirect", "least_direct_gap_eV": 1.9}, "ground_state": {"method": "r²SCAN+rVV10", "program": "dft", "energy_above_hull_meV_per_atom": 24, "band_gap_eV": 1.25, "magnetic_order": "antiferromagnetic"}, "run_times": {"this_property": ["HSE06 single point with band energies (16 atoms, 30 k-points, bands at 8 k-points, spin-polarised): 2.1 min on 16 vCPUs (Intel Xeon)."]}}